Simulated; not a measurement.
{"step": "SiHCl* → SiH* + Cl*", "face": "tetragonal WSi₂(112)", "about": "Part of a network of reactions for the thermal atomic layer deposition of WSi2 on itself. The slab was cut from the crystal at rev-vdW-DF2's lattice (a = 3.226, c = 7.858 Å), and is 8.4 Å thick, with its lowest 57% of atoms held and Si outermost. In rev-vdW-DF2 it had the lowest surface energy of 19 endings of 9 low-index faces that aren't polar, each in its smallest cell, at chemical potentials midway between those of the film's equilibria with its two neighbouring solids. In rev-vdW-DF2's tests of this slab with Cl, CO and an adatom, a finer k-mesh than the energies' moved an energy of adsorption by up to 0.005 eV (0.3%), a wider cell (where the site was the same) by 0.04 eV (2.4%), and more held layers by 0.09 eV (5.5%), where the percentages are of those energies' mean size. Its outer atoms shift off their symmetric places, in patterns that lie within 0.02 eV a cell of one another. The film is taken to be this form of the crystal, though it may grow in another, or be amorphous.", "method": "Plane-wave PAW DFT in our DFT code. rev-vdW-DF2 made the structures and vibrations, from starts that learned potentials proposed, and r²SCAN+rVV10, optB88-vdW and RPBE are single points on those structures. optB88-vdW is close kin to rev-vdW-DF2, so their agreement shows little, and RPBE has no dispersion, so it binds large fragments too weakly. A star marks what is adsorbed. Each fragment is alone in its cell on a clean face, where a film that grows is crowded and rough. Energies are electronic, with no zero-point energy unless they say so. The slab is W24Si60, with its lowest 48 atoms held, in a cell of 1.24 nm² by 25 Å, with a dipole correction. Its k-mesh is 2×2 shifted for structures and 3×3 for energies, which are extrapolated from a Gaussian smearing of 0.2 eV. Each energy had a search for lower electronic states. rev-vdW-DF2's also tested for a magnet, and the other methods have spin only where it found one. Wavenumbers are with the slab held still, so by the reduced mass the stretch of a bond to one of its atoms is too low, by up to about half where that atom is much the lighter. Reactants and products are each at their lowest found, and apart, from runs that aren't among those timed here. Atoms count as bonded within 1.22 times the sum of their covalent radii plus 0.1 Å, and hollows of different stacking aren't told apart.", "search": "The learned potential PET-MAD began 18 scans and 40 guesses with the bonds half made, and refined the lowest, which it also tried at 24 other places. Another learned potential climbed from 32 copies of the lowest tops. DFT tried 2 of the lowest paths, and a lower one may exist. Moves between sites and conformers are taken to be faster than the step. One calculator jumped between all these structures, which is the likely cause of any warning on its trajectory's energy.", "known_errors": ["Against 15 barriers of small molecules on Ru, Rh, Ir and NiAl, derived from measurements (three are those of functionals that match molecular beams, one of them RPBE), the mean absolute error was 0.41 eV (46% of the mean size) in rev-vdW-DF2, 0.50 (55%) in r²SCAN+rVV10, 0.35 (39%) in optB88-vdW and 0.16 (18%) in RPBE. On average rev-vdW-DF2 put the 7 from the gas 0.56 eV (77%) too low, the 5 splittings on the surface 0.29 eV (31%) too low and the 3 recombinations 0.28 eV (22%) too high. In rev-vdW-DF2, 29 differences between them of over 0.2 eV (0.87 on average) were 58% off, and 86% had the right sign. So rev-vdW-DF2 missed our pass mark (0.2 eV and 25%, with differences under 50% off and 85% right in sign). RPBE met it. Trends between faces are barely tested. No measured case had a halogen, a precursor or a large ligand, or was on Mo or a silicide.", "A random 162 steps were searched again on PET-MAD alone, about three times as hard and from another seed. In rev-vdW-DF2 its top was over 0.1 eV lower (about 14% of a typical barrier) in 24, and that much higher in 11. Only 10 of the lower ones were converged saddles that lead to the products, and those were at most 0.5 eV lower.", "As a test of the program alone, VASP made r²SCAN+rVV10 single points on the same structures for 1099 steps of smaller fragments without spin. Its barriers differed from our DFT code's by a mean 0.004 eV (0.6% of their mean size), and by at most 0.03."], "outcome": "The top is a saddle that was converged on DFT's forces, with a negative curvature along its mode. DFT relaxations from its two sides gave the structures before and after it. Those could stop at 0.05 eV/Å, so either may be a shelf and no true minimum.", "top_above_the_reactants_eV": {"rev-vdW-DF2": 0.24, "r²SCAN+rVV10": 0.3, "optB88-vdW": 0.27, "RPBE": 0.26, "range": "0.06 eV, 22% of their mean size (0.06 eV without RPBE)"}, "reaction_energy_eV": {"rev-vdW-DF2": -0.32, "r²SCAN+rVV10": -0.38, "optB88-vdW": -0.31, "RPBE": -0.35, "range": "0.07 eV, 21% of their mean size (0.07 eV without RPBE)", "signs": "agree"}, "rates": {"about": "By transition-state theory, at kT/h over the highest in free energy of the top and the two sides, with no tunnelling, diffusion or count of equivalent paths. Where two fragments meet, a constant is per site, and is to be multiplied by both coverages. The adsorbate's atoms vibrate harmonically on a rigid slab, with imaginary modes and those under 50 cm⁻¹ raised to that, which understates the entropy of what is loosely bound.", "°C": [200, 300, 400], "forward": {"rev-vdW-DF2_zero_point_change_to_the_top_eV": -0.02, "rev-vdW-DF2_prefactor_over_the_top_at_300_°C_per_s": "1.9e+12", "log10_rate_constant_per_s": {"rev-vdW-DF2": [9.9, 10.3, 10.6], "r²SCAN+rVV10": [9.3, 9.8, 10.2], "optB88-vdW": [9.6, 10.0, 10.4], "RPBE": [9.7, 10.2, 10.5], "range": [0.6, 0.5, 0.4], "range_without_RPBE": [0.6, 0.5, 0.4]}}, "backward": {"rev-vdW-DF2_zero_point_change_to_the_top_eV": 0.0, "rev-vdW-DF2_prefactor_over_the_top_at_300_°C_per_s": "3.0e+12", "log10_rate_constant_per_s": {"rev-vdW-DF2": [6.5, 7.6, 8.3], "r²SCAN+rVV10": [5.3, 6.5, 7.4], "optB88-vdW": [6.3, 7.4, 8.2], "RPBE": [6.0, 7.1, 7.9], "range": [1.2, 1.1, 0.9], "range_without_RPBE": [1.2, 1.1, 0.9]}}}, "in_rev-vdW-DF2": {"apart": {"SiHCl*": "Si to 1 Si and 1 W", "Cl*": "Cl to 1 Si", "SiH*": "Si to 2 Si and 1 W"}, "along_the_path": {"before": {"eV_against_the_top_on_the_structures_mesh": -0.17, "parting_Si1–Cl3_Å": 2.12, "bonded": "Si to 2 Si and 1 W"}, "top": {"eV_against_the_top_on_the_structures_mesh": 0.0, "parting_Si1–Cl3_Å": 2.27, "bonded": "Si to 2 Si and 1 W; Cl to 1 Si"}, "after": {"eV_against_the_top_on_the_structures_mesh": -0.72, "parting_Si1–Cl3_Å": 3.58, "bonded": "Si to 2 Si and 1 W; Cl to 1 Si"}}, "at_the_top": {"bonds_to_the_slab_Å": {"Si1–Si(s)": [2.37, 2.7], "Si1–W(s)": [2.5], "Cl3–Si(s)": [2.67]}, "own_bonds_Å": {"Si1–H2": 1.5, "Si1–Cl3": 2.27}, "bader_charge_e": -0.24, "bader_charges_e": {"Si1": 1.06, "H2": -0.62, "Cl3": -0.68}, "work_function_eV": {"clean": 4.63, "with_it": 4.7}, "d_band_centre_of_the_bonded_atoms_when_clean_eV": -0.31, "largest_move_of_a_slab_atom_Å": 0.37, "wavenumbers_cm-1": "65i 65 140 241 282 355 504 710 2098", "structure_Å": "Si1 0.00 0.00 1.24; H2 -0.85 0.84 2.14; Cl3 -0.29 -1.95 2.36; W(s) -0.08 -0.56 -1.20; Si(s) -0.91 1.82 -0.53; Si(s) 1.98 0.82 0.24; Si(s) -1.30 -2.41 -0.07"}}, "notes_on_the_results": {"doubts": ["The minimum just after the top lies 0.21 eV below the products apart, so the way back from there is that much higher."]}, "run_times": ["a search for a fragment's poses with the learned potential PET-MAD (87 atoms): 210 s on 16 vCPUs (AMD EPYC).", "a search for a step's saddles with the learned potential PET-MAD (87 atoms): 489 s on 16 vCPUs (AMD EPYC).", "rev-vdW-DF2 search for a saddle and its ends in our DFT code, with the learned potential PET-MAD choosing the steps (87 atoms): 573 s on 16 vCPUs (AMD EPYC).", "rev-vdW-DF2 relaxation of a slab in our DFT code (84 atoms): 26 s on 16 vCPUs (AMD EPYC).", "rev-vdW-DF2 single point on a slab in our DFT code, with a search for lower electronic states, 3 runs (84 to 87 atoms): 16 to 297 s each on 16 vCPUs (AMD EPYC).", "r²SCAN+rVV10 single point on a slab in our DFT code, with a search for lower electronic states, 2 runs (84 to 87 atoms): 82 to 139 s each on 16 vCPUs (AMD EPYC).", "optB88-vdW single point on a slab in our DFT code, with a search for lower electronic states, 2 runs (84 to 87 atoms): 29 to 65 s each on 16 vCPUs (AMD EPYC).", "RPBE single point on a slab in our DFT code, with a search for lower electronic states, 2 runs (84 to 87 atoms): 19 to 44 s each on 16 vCPUs (AMD EPYC).", "searches for saddles and their ends with a learned potential, and not DFT (87 atoms): 9 s on one shared H100.", "rev-vdW-DF2 force constants of an adsorbate by finite differences in our DFT code (87 atoms): 291 s on 16 vCPUs (AMD EPYC)."]}